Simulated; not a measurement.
{"formula": "BaTiOF4", "space_group": "Pbcm", "property": "core-level shift in X-ray photoemission", "of": {"line": "O 1s", "reference": "IrO₂, in space group 136"}, "method": {"name": "r²SCAN without spin–orbit coupling, with a core electron taken out of one atom in a supercell of 112 atoms, and the valence electrons relaxed (ΔSCF). Our own script subtracts the reference crystal's result", "program": "VASP 6.6.1, with our DFT code and pydefect 0.10.1 for a charged supercell's images", "known_error": "In our tests on 16 lines of oxides with a gap, 11 shifts were 0.4 to 1.5 eV above the measured ones, by 1.1 on average, and the others, which were Ti's and those of the narrow-gap Bi₂O₂Se, were up to 0.8 below them."}, "notes": ["The hole leaves the supercell charged. The screening part includes a correction of +0.57 eV for its periodic images, with the electrons' permittivity of 2.7 to 3.4 that our DFT code gives in r²SCAN.", "Counted from the valence band's top, as the known error's measurements of such crystals are too, a shift tells as much of that top as of the atom's charge. Counted from the Fermi level, as most spectra are, the line would lie higher by up to that top's real distance from the conduction band. The top is r²SCAN's, whose error differs between kinds of state, so a small shift between two crystals with unlike tops may be the functional's.", "A positive shift is a higher binding energy than the reference's. The initial-state part is from the level's depth in the ground state, and the screening part is positive where the hole is screened less well than in the reference. Satellites, vibrations and surfaces are left out.", "The level's depth is from the crystal's own cell, and the screening part from two runs of the supercell with the same settings, with the hole and without. There the hole's atom is a species of its own, and the others may have softer PAW files.", "The reference was calculated at its measured structure.", "The remaining notes are on the crystal's structure and ground state.", "In a wide-gap oxide of Ti, V, Nb, Ta, Mo or W, the gap in r²SCAN is typically 0 to 15% below the measured edge of absorption, by our tests."], "values": {"binding_energy_from_the_valence_band_top_eV": 527.55, "binding_energy_shift_eV": -2.45, "initial_state_part_eV": -4.07, "screening_part_eV": 1.63, "counted_from": "the valence band's top", "reference_counted_from": "the Fermi level"}, "structure": {"cell": {"a": 5.152, "b": 13.741, "c": 5.532}, "sites": [["Ba", "4d", 0.2415, 0.0932, 0.25], ["Ti", "4d", 0.186, 0.8232, 0.25], ["O", "4c", 0.9533, 0.25, 0], ["F", "4d", 0.1023, 0.4134, 0.25], ["F", "4d", 0.4905, 0.2647, 0.25], ["F", "8e", 0.3188, 0.5816, 0.5126]], "relaxed_in": "r²SCAN", "starting_structure": "a measured one from the Crystallography Open Database"}, "ground_state": {"method": "r²SCAN", "program": "our DFT code", "energy_above_hull_meV_per_atom": 0, "magnetic_order": "none"}, "run_times": {"this_property": ["Our DFT code, r²SCAN DFPT permittivity and Born charges with their ground state (28 atoms, 24 k-points, further k-points of its own for the field's response): 29 s on 16 vCPUs (AMD EPYC).", "pydefect, image-charge correction: 2 s on 4 vCPUs (AMD EPYC).", "Its runs, timed or not, include those on its reference."]}}